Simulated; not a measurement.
{"formula": "RbK2NpCl6", "space_group": "P2_1/c", "property": "electric field gradients and quadrupole couplings", "method": {"name": "r²SCAN+U (U = 1 eV on Np)", "program": "dft", "known_error": "In our tests on 74 crystals, none a known magnet or with a U, 83 quadrupole couplings lay typically 10% from the measured ones, but small ones can be far off, and in four salts with nearly degenerate d orbitals Fe's Mössbauer splittings were mostly 1.6 to 3 times too large."}, "notes": ["The gradients are for atoms at rest. Vzz is the tensor's principal value of largest size. A coupling is the size of eQVzz/h, for the isotope's tabulated quadrupole moment Q (Stone, IAEA, INDC(NDS)-0833, 2021). A site's number counts its element's sites in the structure's order.", "Spin–orbit coupling is left out, which can move the gradients at and beside Np. In our tests it moved some heavy elements' by next to nothing, and Bi's in Bi₂Se₃ by over half.", "The gradients are those of the magnetic state, whose order, uneven filling of the orbitals or slight distortion can give a site a gradient or an asymmetry that the structure's symmetry forbids. Where it makes a site's atoms differ, the largest is given. An NQR line leaves out the hyperfine field of that order, which would split it.", "The remaining notes are on the crystal's structure and ground state.", "The ground state's moments on neptunium are the spins alone, without the orbital moments that spin–orbit coupling brings. The real moments on neptunium, and their order, may be quite different, or they may vanish.", "r²SCAN+U can choose the wrong magnetic order, or give one to a crystal that really has none."], "caution": "Some of these results are doubtful; see the notes after them.", "values": {"sites": {"Rb": {"Vzz_1e21_V_per_m2": -1.97, "asymmetry": 0.35, "isotope": "87Rb", "quadrupole_coupling_size_MHz": 6.36, "highest_NQR_line_MHz": 3.25}, "K": {"Vzz_1e21_V_per_m2": 1.27, "asymmetry": 0.84, "isotope": "39K", "quadrupole_coupling_size_MHz": 1.85, "highest_NQR_line_MHz": 1.03}, "Np": {"Vzz_1e21_V_per_m2": null}, "Cl1": {"Vzz_1e21_V_per_m2": 2.65, "asymmetry": 0.73, "Vzz_axis": "towards a neighbouring Np", "isotope": "35Cl", "quadrupole_coupling_size_MHz": 5.24, "highest_NQR_line_MHz": 2.84}, "Cl2": {"Vzz_1e21_V_per_m2": 2.16, "asymmetry": 0.65, "Vzz_axis": "towards a neighbouring Np", "isotope": "35Cl", "quadrupole_coupling_size_MHz": 4.27, "highest_NQR_line_MHz": 2.28}, "Cl3": {"Vzz_1e21_V_per_m2": 3.08, "asymmetry": 0.64, "Vzz_axis": "towards a neighbouring Np", "isotope": "35Cl", "quadrupole_coupling_size_MHz": 6.08, "highest_NQR_line_MHz": 3.24}}}, "structure": {"cell": {"a": 7.539, "b": 8.208, "c": 13.496, "beta": 126.42}, "sites": [["Rb", "2a", 0, 0, 0], ["K", "4e", 0.271, 0.0773, 0.7396], ["Np", "2d", 0.5, 0, 0.5], ["Cl", "4e", 0.1225, 0.0802, 0.2714], ["Cl", "4e", 0.2685, 0.6735, 0.0621], ["Cl", "4e", 0.4305, 0.222, 0.0893]], "relaxed_in": "r²SCAN+U (U = 1 eV on Np)", "starting_structure": "a calculated one from the Alexandria database"}, "ground_state": {"method": "r²SCAN+U", "program": "dft", "energy_above_hull_meV_per_atom": 38, "magnetic_order": "ferromagnetic", "kind_of_order_is_decided_in_this_method": false}, "notes_on_the_results": {"notes": ["In 10²¹ V/m², Vzz comes out as −10.1 (asymmetry 0.92) at Np. That isn't given as a value, since the f shell may be partly filled, and this calculation can't be relied on for which of its orbitals are filled.", "By Löwdin's projections, Cl1's p orbital along the axis of Vzz holds 1.82 electrons, and the two across it 1.90 each on average; Cl2's p orbital along the axis of Vzz holds 1.82 electrons, and the two across it 1.90 each on average; Cl3's p orbital along the axis of Vzz holds 1.82 electrons, and the two across it 1.90 each on average. These counts move charge from anions to cations, so they compare only between sites with like neighbours, and to about 0.03 electron. In our tests an imbalance of under 0.2 electron followed the gradient poorly.", "Where the asymmetry is near 1, Vzz's sign and axis say little.", "The remaining notes are on the crystal's structure and ground state.", "The magnetic order is undecided, since the lowest states are too close to rank with confidence. The spins lie 7.5 Å or more apart and hardly couple, so they would be paramagnetic at all but the lowest temperatures.", "The electrons with a U may settle in several states, and this is the lowest that a search found in this cell."]}, "run_times": {"this_property": ["r²SCAN+U single point with electric field gradients (20 atoms, 60 k-points, spin-polarised): 50 s on 16 vCPUs (AMD EPYC).", "r²SCAN+U single point (20 atoms, 60 k-points, spin-polarised): 76 s on 16 vCPUs (Intel Xeon).", "Together these used 34 vCPU-minutes."]}}